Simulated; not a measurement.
{"formula": "BaSrSi4", "space_group": "Pnma", "property": "spin–orbit splittings at the band edges", "method": {"name": "r²SCAN with spin–orbit coupling", "program": "dft", "known_error": "In our tests on 11 semiconductors with no atom heavier than tellurium, r²SCAN's split-off energies were typically 5% under the measured ones (in Carrier and Wei, arXiv:cond-mat/0403409), while its gaps are usually too narrow, and its spin splittings have had only one test against measurement (Sakano et al., arXiv:1205.3005)."}, "notes": ["The bands, and so the gap, were made self-consistent with spin–orbit coupling, with no atom moved.", "The crystal has an inversion, which with time reversal keeps every level twofold, so no band's spins are split.", "Coordinates of k are in the reciprocal axes of the conventional cell."], "caution": "The crystal's structure or ground state is in some doubt; see the notes after the results.", "values": {"r²SCAN_gap_without_the_coupling_eV": 1.01, "r²SCAN_gap_with_the_coupling_eV": 1.01, "valence_top_at": "near k = (0, 0.33, 0)", "conduction_bottom_at": "zone-boundary point k = (0, 0.5, 0.5)", "valence_spin_splitting_meV": 0, "valence_spin_splitting_coefficient_α_eV_Å": 0, "conduction_spin_splitting_meV": 0, "conduction_spin_splitting_coefficient_α_eV_Å": 0}, "structure": {"cell": {"a": 9.158, "b": 6.578, "c": 11.25}, "sites": [["Ba", "4c", 0.019, 0.25, 0.1868], ["Sr", "4c", 0.3579, 0.25, 0.906], ["Si", "4c", 0.1981, 0.25, 0.4624], ["Si", "4c", 0.4047, 0.25, 0.5952], ["Si", "8d", 0.1874, 0.0684, 0.6465]], "relaxed_in": "r²SCAN", "starting_structure": "a calculated one from the Alexandria database"}, "ground_state": {"method": "r²SCAN", "program": "dft", "energy_above_hull_meV_per_atom": 50, "magnetic_order": "none"}, "notes_on_the_results": {"notes": ["Without the coupling, neither edge is a threefold level that lies clear of the other bands, so no split-off energy is given.", "The remaining notes are on the crystal's structure and ground state.", "Another structure of this formula, one from the Materials Project in space group C222_1, lies 37 meV per atom below the crystal.", "At its size, the gap in r²SCAN is typically 20 to 40% too narrow, by our tests, and can be under half the real one."]}, "run_times": {"this_property": ["r²SCAN+SOC single point with band energies (24 atoms, 18 k-points, with a search for the band edges over many further k-points): 32 s on 16 vCPUs (AMD EPYC)."]}}